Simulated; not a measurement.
{"series": "A surface atom takes a neighbour's end group (the earlier steps: 1 × Br₂; the group that moves: Br)", "what_changes": "the surface and its site", "about": "These values are gathered from the members' own records, and the series may have further members that aren't given here. A pair of members is compared in the methods that have both. The methods disagree on it if two put it in opposite orders, each by more than any stated margin, and it's otherwise too close to tell if one is within that margin. Signs are counted likewise. A percentage is null where the mean size is within the margin. Agreement between methods doesn't show that they're right.", "quantities": [{"quantity": "the reaction energy, in eV", "methods_and_checks": ["Plane-wave PAW DFT on slabs in the DFT code, with no zero-point terms. A learned potential proposed the structures, r²SCAN+rVV10 converged them, and any other method is a single point on those. Against seven measured activation energies of eliminations from silanes, halodisilanes and germanes in the gas, r²SCAN+rVV10 with zero-point terms was off by 0.18 eV on average (8%), and missed our mark on the changes between like reactions (0.28 eV off, or about 100% of their mean size). On those molecules ωB97M-V (7%) and CCSD(T) (5%) met our marks. Taking SiF₂, SiCl₂, GeCl₂ or GeBr₂ out of a whole dimer on a perfect (100) terrace needed about twice the energy that their measured desorption temperatures imply (2.1 eV or 93% more, for an assumed prefactor of 10¹⁴ per second), which missed our mark, so a real face probably loses them by another route. RPBE has no dispersion term, so can put a state that dispersion binds, as it does a large adsorbed molecule, far too high. The methods' agreement is therefore also counted without it."], "members": [{"member": "bare Ge(100), with buckled dimers (p(2×2)); Ge", "note": "Other bonds changed too, so its value isn't this step's."}, {"member": "bare Si(100), with buckled dimers (p(2×2)); Si", "note": "Its own record lists a doubt. It's to the lowest product found. The lowest product also has Si50–Si53 parted, which its energy includes.", "r²SCAN+rVV10": 2.45, "HSE06-D3(BJ)": 2.47, "rev-vdW-DF2": 2.22, "RPBE": 2.44}, {"member": "bare Si₀.₅Ge₀.₅(100), with buckled dimers (p(2×2)); Ge", "note": "Its own record lists a doubt. Its path starts after some of the surface's atoms have changed their bonds, whose barrier wasn't calculated. It's to the lowest product found. The lowest product also has Si49–Ge52 parted, which its energy includes.", "r²SCAN+rVV10": 2.5, "HSE06-D3(BJ)": 2.51, "rev-vdW-DF2": 2.17, "RPBE": 2.41}], "agreement": {"margin": 0.03, "all methods but RPBE": {"on_each_member's_sign": {"agree": 2, "disagree": 0}, "on_each_pair's_order": {"agree": 0, "disagree": 1}}, "all methods": {"on_each_member's_sign": {"agree": 2, "disagree": 0}, "on_each_pair's_order": {"agree": 0, "disagree": 1}}, "HSE06-D3(BJ) against r²SCAN+rVV10": {"on_each_member's_sign": {"agree": 2, "disagree": 0}, "on_each_pair's_order": {"agree": 1, "disagree": 0}, "mean_difference": 0.015, "mean_absolute_difference_as_percent_of_the_mean_size": 0.6, "mean_absolute_difference_in_changes_between_members_as_percent_of_their_mean_size": 20.0}, "rev-vdW-DF2 against r²SCAN+rVV10": {"on_each_member's_sign": {"agree": 2, "disagree": 0}, "on_each_pair's_order": {"agree": 0, "disagree": 1}, "mean_difference": -0.28, "mean_absolute_difference_as_percent_of_the_mean_size": 11.3, "mean_absolute_difference_in_changes_between_members_as_percent_of_their_mean_size": 200.0}, "RPBE against r²SCAN+rVV10": {"on_each_member's_sign": {"agree": 2, "disagree": 0}, "on_each_pair's_order": {"agree": 0, "disagree": 0, "too_close_to_tell": 1}, "mean_difference": -0.05, "mean_absolute_difference_as_percent_of_the_mean_size": 2.0, "mean_absolute_difference_in_changes_between_members_as_percent_of_their_mean_size": 160.0}}}]}